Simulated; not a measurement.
{"fragment": "HCOO", "formula": "CHO2", "covered_by": "CO*, 6 in the cell, or 5.9 a nm²", "face": "Ru(0001)", "about": "Part of a network of reactions for the thermal atomic layer deposition of Ru on itself. The slab was cut from the crystal at rev-vdW-DF2's lattice (a = 2.711, c = 4.276 Å), and is 6.4 Å thick, with its lowest 50% of atoms held. In rev-vdW-DF2's tests of this slab with Cl, CO and an adatom, a finer k-mesh than the energies' moved an energy of adsorption by up to 0.01 eV (0.5%), a wider cell (where the site was the same) by 0.01 eV (0.6%), and more held layers by 0.07 eV (3.3%), where the percentages are of those energies' mean size.", "method": "Plane-wave PAW DFT in our DFT code. rev-vdW-DF2 made the structures and vibrations, from starts that learned potentials proposed, and r²SCAN+rVV10, optB88-vdW and RPBE are single points on those structures. optB88-vdW is close kin to rev-vdW-DF2, so their agreement shows little. RPBE has no dispersion, so it binds large fragments too weakly, to the slab and to each other. A star marks what is adsorbed. Energies are electronic, with no zero-point energy unless they say so. PET-MAD ran with D3 dispersion. The slab is Ru64, with its lowest 32 atoms held, in a cell of 1.02 nm² by 22.5 Å, with a dipole correction. Its k-mesh is 2×2 shifted for structures and 3×3 shifted for energies, which are extrapolated from a Gaussian smearing of 0.2 eV. Each energy had a search for lower electronic states. rev-vdW-DF2's also tested for a magnet, and the other methods have spin only where it found one. In a bond or a structure the slab's atoms are marked (s) and the layer's (l), and z is from the slab's highest atom under the layer alone. Atoms count as bonded within 1.22 times the sum of their covalent radii plus 0.1 Å, and hollows of different stacking aren't told apart. Wavenumbers are with the slab held still, so by the reduced mass the stretch of a bond to one of its atoms is too low, by up to about half where that atom is much the lighter. The layer is held still too, so the stretch of a heavy atom's bond to one of its light atoms can be several times too low. The layer's copies are spectators, and whatever the equation names is added to them. Every structure has that same count, which stay whole on the slab but are arranged anew, and its energy is taken against the layer alone, as its own search arranged it, which needn't be the lowest way. What is added can squeeze the spectators into the rest of a small cell, which can cost more than on a wide face at this coverage. Only a metal atom that is added, bare or in a complex, may bond to spectators, and not if one of its ligands is their like. Any other bond to one counts as another species, and so as another step. Whether such a layer would form, or last at a process's temperature, isn't tested here.", "the_layer_alone_in_rev-vdW-DF2": {"copies_by_their_bonds": {"C to 1 Ru": 6}}, "known_errors": ["Against 9 binding energies of H, O and small molecules on Ru, Rh and Ir, derived from measurements, the mean absolute error was 0.33 eV (29% of the mean size) in rev-vdW-DF2, 0.49 (43%) in r²SCAN+rVV10, 0.33 (29%) in optB88-vdW and 0.29 (25%) in RPBE. In rev-vdW-DF2, all of them were too strong. RPBE's error is mostly that of NH₃ and two alkanes, which it binds too weakly or not at all. In rev-vdW-DF2, 7 differences between them of over 0.2 eV (0.61 on average) were 25% off, and 100% had the right sign. So rev-vdW-DF2 missed our pass mark (0.2 eV and 25%, with differences under 50% off and 85% right in sign). Trends between faces are barely tested. No measured case had a halogen, a precursor or a large ligand, or was on Mo or a compound.", "That check is of clean faces. Among spectators only two values were checked, water's binding among O on Ru and CO's barrier to burning among O on Rh (with 0.44 of a layer, against the measured 0.5), and the mean absolute error was 0.18 eV (20% of the mean size) in rev-vdW-DF2, 0.33 (37%) in r²SCAN+rVV10, 0.18 (21%) in optB88-vdW and 0.27 (30%) in RPBE. These are too few for a pass.", "A lower arrangement may exist. A fragment that is no step's reactant has seldom had such a start.", "Of 161 random states and tops on covered faces, a search twice as long from another seed found one lower by over 0.1 eV for 29 (18%), by 1.12 eV at most, and only a higher one for 25. It found one for 1 of the 2 that had none.", "In 14 random cases with no spin in the narrower cells, VASP's r²SCAN+rVV10 gave the saddles' heights over their two ends within 0.008 eV of this program's on average (1.0% of their mean size), and 0.04 eV at worst."], "search": "The learned potential PET-MAD relaxed 72 starts, and then 32 changes to the lowest. Another learned potential relaxed the lowest again. DFT relaxed 4 of the proposed structures.", "reaction": "2 H2O(g) + CH4(g) → HCOO* + 3.5 H2(g)", "its_energy_eV": {"covered": {"rev-vdW-DF2": 0.63, "r²SCAN+rVV10": 0.71, "optB88-vdW": 0.53, "RPBE": 1.89, "range": "1.36 eV, 145% of their mean size (0.18 eV without RPBE)", "signs": "agree"}, "clean": {"rev-vdW-DF2": 0.67, "r²SCAN+rVV10": 0.73, "optB88-vdW": 0.54, "RPBE": 1.57}}, "rise_from_the_clean_face_eV": {"rev-vdW-DF2": -0.04, "r²SCAN+rVV10": -0.02, "optB88-vdW": -0.01, "RPBE": 0.33, "range": "0.37 eV, of values near zero (0.03 eV without RPBE)", "signs": "differ, but only by RPBE's"}, "in_rev-vdW-DF2": {"bonded": "O to 1 Ru (×2)", "bonded_on_the_clean_face": "O to 1 Ru (×2)", "bonds_to_the_slab_Å": {"O1–Ru(s)": [2.11], "O4–Ru(s)": [2.1]}, "own_bonds_Å": {"O1–C2": 1.27, "C2–H3": 1.1, "C2–O4": 1.27}, "bader_charge_e": -0.54, "bader_charges_e": {"O1": -1.11, "C2": 1.57, "H3": 0.11, "O4": -1.11}, "work_function_eV": {"the_layer_alone": 6.17, "with_it": 5.94}, "wavenumbers_cm-1": "106 142 148 317 325 351 743 962 1304 1315 1478 2978", "to_the_nearest_spectators_Å": ["O1–C(l) 2.95", "O1–C(l) 3.00", "O4–C(l) 3.02"], "structure_Å": "O1 0.00 0.00 2.00; C2 0.65 -0.93 2.57; H3 0.66 -0.93 3.67; O4 1.29 -1.86 1.99; Ru(s) -0.09 0.22 -0.09; Ru(s) 1.28 -2.09 -0.10; C(l) -2.90 0.53 1.84; C(l) 1.08 2.79 1.86; C(l) 2.64 -4.55 1.88"}, "run_times": ["a search for a fragment's layers with the learned potential PET-MAD (104 atoms): 2,716 s on 16 vCPUs (AMD EPYC).", "anneals by molecular dynamics, and relaxations with a learned potential, and not DFT (76 atoms): 101 s on one shared H100.", "relaxations with a learned potential, and not DFT, 2 runs (76 to 80 atoms): 2 s each on one shared H100.", "rev-vdW-DF2 relaxation of a slab in our DFT code, 8 runs (76 to 80 atoms): 64 to 332 s each on 16 vCPUs (AMD EPYC, Intel Xeon).", "rev-vdW-DF2 single point on a slab in our DFT code, with a search for lower electronic states, 3 runs (76 to 80 atoms): 46 to 443 s each on 16 vCPUs (AMD EPYC, Intel Xeon).", "a search for a fragment's poses with the learned potential PET-MAD (68 atoms): 210 s on 16 vCPUs (AMD EPYC).", "a search for a fragment's poses among spectators with the learned potential PET-MAD (80 atoms): 322 s on 16 vCPUs (Intel Xeon).", "r²SCAN+rVV10 single point on a slab in our DFT code, with a search for lower electronic states, 2 runs (76 to 80 atoms): 111 to 206 s each on 16 vCPUs (AMD EPYC).", "optB88-vdW single point on a slab in our DFT code, with a search for lower electronic states, 2 runs (76 to 80 atoms): 48 to 174 s each on 16 vCPUs (AMD EPYC, Intel Xeon).", "RPBE single point on a slab in our DFT code, with a search for lower electronic states, 2 runs (76 to 80 atoms): 41 to 83 s each on 16 vCPUs (AMD EPYC, Intel Xeon).", "rev-vdW-DF2 force constants of an adsorbate by finite differences in our DFT code (80 atoms): 480 s on 16 vCPUs (AMD EPYC)."]}